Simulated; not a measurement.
{"formula": "BaCrSeO6", "space_group": "C2", "property": "band gap and magnetic moments under pressure", "method": {"name": "r²SCAN, from cells of slightly less and more volume with the shape and atoms relaxed, at 0 K", "program": "dft", "known_error": "In our tests of r²SCAN on nine mostly stiff crystals without moments, the gap's dE/d ln V was on average 1.0 eV from the measured one and its dE/dP 7 meV per GPa, though a soft crystal's error per GPa can be many times that, and those tests say nothing of a magnet's slopes."}, "notes": ["The remaining notes are on the crystal's structure and ground state.", "r²SCAN can choose the wrong magnetic order, or give one to a crystal that really has none."], "caution": "Some of these results are doubtful; see the notes after them.", "structure": {"cell": {"a": 5.05, "b": 8.49, "c": 5.776, "beta": 91.51}, "sites": [["Ba", "2a", 0, 0, 0], ["Cr", "2b", 0, 0.6727, 0.5], ["Se", "2b", 0, 0.3296, 0.5], ["O", "4c", 0.1106, 0.4887, 0.68], ["O", "4c", 0.183, 0.1935, 0.6797], ["O", "4c", 0.2078, 0.8007, 0.6839]], "relaxed_in": "r²SCAN", "starting_structure": "a calculated one from the Alexandria database"}, "values": {"gap_slope_with_pressure_meV_per_GPa": -3.5, "gap_slope_with_log_volume_eV": 0.36, "least_direct_gap_slope_with_log_volume_eV": 0.32, "log_moment_slope_with_log_volume": 0.27, "hydrostatic_bulk_modulus_GPa": 104}, "ground_state": {"method": "r²SCAN", "program": "dft", "energy_above_hull_meV_per_atom": 149, "band_gap_eV": 0.97, "magnetic_order": "antiferromagnetic"}, "notes_on_the_results": {"notes": ["With 2% less and more volume (steps of 0.02 in ln V), and the shape and atoms relaxed, in the same magnetic order, the pressure changes by +2.17 and −1.98 GPa, which is a bulk modulus of 104 GPa. Each 1% of volume changes a by 0.20%, b by 0.24% and c by 0.56%, and the angles too.", "The r²SCAN gap changes by −7 meV when squeezed and by +7 meV when stretched, so dE/d ln V is 0.36 eV and dE/dP is −3.5 meV per GPa.", "The least direct gap changes by −6 meV when squeezed and by +7 meV when stretched, so its dE/d ln V is 0.32 eV and its dE/dP is −3.1 meV per GPa.", "The integral of the spin density's size, which is 0.26 μB per atom, changes by −0.53% when squeezed and by +0.53% when stretched, so d ln m/d ln V is 0.27.", "A slope of under 1 eV in the volume is within the method's error, so even its sign is unsure.", "The remaining notes are on the crystal's structure and ground state.", "Without a U, the gap in r²SCAN of a compound with moments on an open d shell can be several times too narrow."]}, "run_times": {"this_property": ["r²SCAN relaxation in a fixed cell, 9 runs (18 atoms, 200 k-points, spin-polarised): from 50 s (2 steps) to 2.2 min (9 steps) on 16 vCPUs (AMD EPYC), summing to 14 min.", "r²SCAN single point with band energies, 3 runs (18 atoms, 200 k-points, bands at 97 k-points, spin-polarised): 51 to 76 s each on 16 vCPUs (AMD EPYC), summing to 3.0 min.", "Together these used 4.6 vCPU-hours."]}}